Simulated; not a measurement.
{"series": "ZrCl*, on the clean faces of conductors", "what_changes": "the face", "about": "These values are gathered from the members' own records, and the series may have further members that aren't given here. A pair of members is compared in the methods that have both. The methods disagree on it if two put it in opposite orders, each by more than any stated margin, and it's otherwise too close to tell if one is within that margin. Signs are counted likewise. A percentage is null where the mean size is within the margin. Agreement between methods doesn't show that they're right.", "quantities": [{"quantity": "the energy of Zr(solid) + HCl(g) → ZrCl* + 0.5 H2(g), in eV", "methods_and_checks": ["Plane-wave PAW DFT. rev-vdW-DF2 made the structures and vibrations, from starts that learned potentials proposed, and r²SCAN+rVV10, optB88-vdW and RPBE are single points on those structures. optB88-vdW is close kin to rev-vdW-DF2, so their agreement shows little, and RPBE has no dispersion, so it binds large fragments too weakly. A star marks what is adsorbed. Each fragment is alone in its cell on a clean face, where a film that grows is crowded and rough. Energies are electronic, with no zero-point energy unless they say so. Against 9 binding energies of H, O and small molecules on Ru, Rh and Ir, derived from measurements, the mean absolute error was 0.33 eV (29% of the mean size) in rev-vdW-DF2, 0.49 (43%) in r²SCAN+rVV10, 0.33 (29%) in optB88-vdW and 0.29 (25%) in RPBE. In rev-vdW-DF2, all of them were too strong. RPBE's error is mostly that of NH₃ and two alkanes, which it binds too weakly or not at all. In rev-vdW-DF2, 7 differences between them of over 0.2 eV (0.61 on average) were 25% off, and 100% had the right sign. So rev-vdW-DF2 missed our pass mark (0.2 eV and 25%, with differences under 50% off and 85% right in sign). Trends between faces are barely tested. No measured case had a halogen, a precursor or a large ligand, or was on Mo or a compound. In all 26 whole reactions that were checked against tabulated enthalpies (of metal halides, carbonyls and RuO₄), all four methods put the way from the gaseous precursor to the film too far uphill, by a mean 1.6 to 1.9 eV a molecule (47% to 57% of the mean size). Their spread doesn't show this error, and how it's shared among the steps is unknown."], "members": [{"member": "D0₂₃-ZrAl₃(110)", "rev-vdW-DF2": -2.05, "r²SCAN+rVV10": -2.26, "optB88-vdW": -2.12, "RPBE": -2.04}, {"member": "ZrSi₂(021)", "rev-vdW-DF2": -2.74, "r²SCAN+rVV10": -2.97, "optB88-vdW": -2.78, "RPBE": -2.56}], "agreement": {"margin": 0.05, "all methods but RPBE": {"on_each_member's_sign": {"agree": 2, "disagree": 0}, "on_each_pair's_order": {"agree": 1, "disagree": 0}}, "all methods": {"on_each_member's_sign": {"agree": 2, "disagree": 0}, "on_each_pair's_order": {"agree": 1, "disagree": 0}}, "r²SCAN+rVV10 against rev-vdW-DF2": {"on_each_member's_sign": {"agree": 2, "disagree": 0}, "on_each_pair's_order": {"agree": 1, "disagree": 0}, "mean_difference": -0.22, "mean_absolute_difference_as_percent_of_the_mean_size": 9.2, "mean_absolute_difference_in_changes_between_members_as_percent_of_their_mean_size": 2.9}, "optB88-vdW against rev-vdW-DF2": {"on_each_member's_sign": {"agree": 2, "disagree": 0}, "on_each_pair's_order": {"agree": 1, "disagree": 0}, "mean_difference": -0.055, "mean_absolute_difference_as_percent_of_the_mean_size": 2.3, "mean_absolute_difference_in_changes_between_members_as_percent_of_their_mean_size": 4.3}, "RPBE against rev-vdW-DF2": {"on_each_member's_sign": {"agree": 2, "disagree": 0}, "on_each_pair's_order": {"agree": 1, "disagree": 0}, "mean_difference": 0.095, "mean_absolute_difference_as_percent_of_the_mean_size": 4.0, "mean_absolute_difference_in_changes_between_members_as_percent_of_their_mean_size": 24.6}}}]}